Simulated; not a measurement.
{"formula": "Cr2FeZnN", "space_group": "P4/mmm", "property": "relaxed structure and formation energy", "method": {"name": "r²SCAN", "program": "dft", "known_error": "On magnetic metals in our tests, it missed measured formation enthalpies by 0.08 eV per atom and volumes by 2% on average. Its competing phases and elements may have used any of our builds. Put on one zero, their energies agreed within 0.13 meV per atom in nine of ten, but about one magnetic run in fifty ended in another state."}, "notes": ["A learned potential took the relaxation's first steps, and DFT finished it. No distortion of lower symmetry was looked for, except any that an order of spins or orbitals brings, so the crystal may be unstable against one.", "The hull is built from a list of measured and predicted phases of these elements, in the same method. Most of those were relaxed by a learned potential and then loosely by DFT, which in a few left the potential's cell as it was.", "In our tests the cohesive energies of 22 transition metals missed by 0.4 eV per atom on average, and a compound carries its elements' errors in proportion.", "The states at the Fermi level are averaged over about 0.1 eV.", "Our list of phases has no other structure of this formula, so none was compared.", "r²SCAN can give a metal moments that are too large, or that the real one lacks, and can choose the wrong order.", "r²SCAN puts the magnetic metals Cr, Fe and Co too low in energy beside many of their compounds, so this crystal's energy above the hull may be too high."], "caution": "Some of these results are doubtful; see the notes after them.", "values": {"formation_energy_eV_per_atom": -0.193, "energy_above_hull_meV_per_atom": 186, "cohesive_energy_eV_per_atom": 3.77, "band_gap_eV": 0.0, "states_at_fermi_level_per_eV_per_atom": 0.51, "unenhanced_sommerfeld_coefficient_mJ_per_K2_per_mol_of_atoms": 1.21, "density_g_per_cm3": 6.71, "volume_Å3_per_atom": 11.84, "magnetic_order": "antiferromagnetic", "kind_of_order_is_decided_in_this_method": true, "net_moment_μB_per_formula_unit": 0.0, "dimensions_of_bonding": 3, "is_polar": false, "nearest_neighbours_Å": {"Fe–N": 1.87, "Cr–N": 1.99, "Cr–Zn": 2.73}, "neighbours": {"Cr": "2 N at 1.99 Å (180° apart), 4 Fe at 2.73 Å, 4 Zn at 2.73 Å and 4 Cr at 2.81 Å", "Fe": "2 N at 1.87 Å (180° apart), 8 Cr at 2.73 Å and 4 Zn at 2.81 Å", "Zn": "8 Cr at 2.73 Å and 4 Fe at 2.81 Å [cuboctahedron]", "N": "2 Fe at 1.87 Å and 4 Cr at 1.99 Å [NFe₂Cr₄ octahedron]"}, "shortest_distances_of_other_pairs_Å": {"Fe–Fe": 3.74, "Zn–Zn": 3.74}, "lowest_mixture_of_other_formulas": [{"formula": "CrN", "space_group": "Fm-3m", "share_of_atoms": 0.4, "formation_energy_eV_per_atom": -0.862, "structure_is_from": "the Materials Project"}, {"formula": "CrZn2", "space_group": "P6_3/mmc", "share_of_atoms": 0.3, "formation_energy_eV_per_atom": -0.114, "structure_is_by_analogy": true}, {"formula": "Fe", "share_of_atoms": 0.2}, {"formula": "Cr", "share_of_atoms": 0.1}], "energy_above_that_mixture_meV_per_atom": 186}, "structure": {"cell": {"a": 3.977, "c": 3.744}, "sites": [["Cr", "2e", 0, 0.5, 0.5], ["Fe", "1a", 0, 0, 0], ["Zn", "1c", 0.5, 0.5, 0], ["N", "1b", 0, 0, 0.5]], "relaxed_in": "r²SCAN", "before_relaxation": {"source": "a calculated one from the Alexandria database", "space_group": "P4/mmm", "cell": {"a": 3.808, "c": 3.811}, "sites": [["Cr", "2e", 0, 0.5, 0.5], ["Fe", "1a", 0, 0, 0], ["Zn", "1c", 0.5, 0.5, 0], ["N", "1b", 0, 0, 0.5]]}}, "notes_on_the_results": {"notes": ["The formation energy is relative to antiferromagnetic bcc Cr, ferromagnetic bcc Fe, hcp Zn and N₂ molecules.", "In its magnetic order, a distortion shifts atoms by up to 0.07 Å, which is averaged out in the structure that is given."]}, "run_times": {"relaxation_and_ground_state": ["The learned potential PET-OMat, first guess at the structure, which DFT may not use (5 atoms): 9 s on 4 vCPUs (AMD EPYC).", "r²SCAN single point, 19 runs: from 6 s (5 atoms, 150 k-points, spin-polarised) to 30 s (10 atoms, 784 k-points, spin-polarised) on 4 vCPUs (Intel Xeon), summing to 5.2 min.", "r²SCAN single point, 3 runs (10 atoms, spin-polarised): from 6 s (300 k-points, light settings) to 41 s (784 k-points) on 16 vCPUs, summing to 53 s.", "r²SCAN relaxation, with its SCF unconverged (5 atoms, 686 k-points, spin-polarised, 2 steps): 3.3 min on 4 vCPUs (Intel Xeon).", "r²SCAN relaxation (5 atoms, 686 k-points, spin-polarised, 10 steps): 4.8 min on 16 vCPUs (Intel Xeon).", "r²SCAN single point (5 atoms, 500 k-points, spin-polarised, light settings): 35 s on 4 vCPUs (Intel Xeon).", "r²SCAN relaxation, 4 runs (spin-polarised): from 16 s (5 atoms, 1,400 k-points, 5 steps) to 41 s (10 atoms, 300 k-points, 9 steps) on 16 vCPUs (Intel Xeon), summing to 97 s.", "r²SCAN single point with band energies (10 atoms, 784 k-points, bands at 175 k-points, spin-polarised): 17 s on 16 vCPUs (AMD EPYC).", "Together these used 2.6 vCPU-hours."]}}